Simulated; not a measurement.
{"series": "Hf0.25Zr0.75O2 with n Ca on cation sites and n anion vacancies, in a cell of 32 formula units, stress-free", "what_changes": "the number n", "about": "These values are gathered from the members' own records, and the series may have further members that aren't given here. A pair of members is compared in the methods that have both. The methods disagree on it if two put it in opposite orders, each by more than any stated margin, and it's otherwise too close to tell if one is within that margin. Signs are counted likewise. A percentage is null where the mean size is within the margin. Agreement between methods doesn't show that they're right.", "quantities": [{"quantity": "the monoclinic (P2₁/c) phase's energy over the polar phase's, in meV per formula unit", "methods_and_checks": ["DFT, from structures that the learned potential PET-MAD proposed. Each semilocal functional has its own relaxations, and any other method is a single point on those of r²SCAN+rVV10. The nearest checks against measurements follow, for r²SCAN+rVV10. The tetragonal phase's energy over the monoclinic's at 0 K, against the heats of that change in hot HfO2 and ZrO2: 28% too high on 2 values (mark 30%); the change is 98% off. This missed our marks. Whether the dopants with which one lab found a high remanent polarisation (Y, La, Sr, Ba, Nd, Sm and Er) favour polar over monoclinic HfO2, at 6.25%, more than those with a low one (Al, Ga, In, Mg, Co and Ni): 42 of 42 pairs go the right way. This met our marks. The order within either group wasn't tested. Which way HfO2's phases move with more Y, Sr, Ba, Mg or Ce, against experiment: 5 of 6 go the right way. This met our marks. The wrong one is Mg's."], "members": [{"member": "n = 0 (Zr24Hf8O64)", "r²SCAN+rVV10": -36.4, "r²SCAN": -52.9, "PBEsol": -54.5, "LDA": -41.7, "HSE06": -63.9}, {"member": "n = 1 (Zr24Hf7CaO63)", "r²SCAN+rVV10": -30.5, "r²SCAN": -46.7, "PBEsol": -48.1, "LDA": -35.3, "HSE06": -59.3}, {"member": "n = 2 (Zr23Hf7Ca2O62)", "r²SCAN": -40.7, "PBEsol": -42.2, "LDA": -29.6, "HSE06": -52.6}]}, {"quantity": "the tetragonal (P4₂/nmc) phase's energy over the polar phase's, in meV per formula unit", "methods_and_checks": ["DFT, from structures that the learned potential PET-MAD proposed. Each semilocal functional has its own relaxations, and any other method is a single point on those of r²SCAN+rVV10. The nearest checks against measurements follow, for r²SCAN+rVV10. The tetragonal phase's energy over the monoclinic's at 0 K, against the heats of that change in hot HfO2 and ZrO2: 28% too high on 2 values (mark 30%); the change is 98% off. This missed our marks. Whether the dopants with which one lab found a high remanent polarisation (Y, La, Sr, Ba, Nd, Sm and Er) favour polar over monoclinic HfO2, at 6.25%, more than those with a low one (Al, Ga, In, Mg, Co and Ni): 42 of 42 pairs go the right way. This met our marks. The order within either group wasn't tested. Which way HfO2's phases move with more Y, Sr, Ba, Mg or Ce, against experiment: 5 of 6 go the right way. This met our marks. The wrong one is Mg's."], "members": [{"member": "n = 0 (Zr24Hf8O64)", "r²SCAN+rVV10": 40.3, "r²SCAN": 43.3, "PBEsol": 38.2, "LDA": 24.6, "HSE06": 42.8}, {"member": "n = 1 (Zr24Hf7CaO63)", "r²SCAN+rVV10": 24.0, "r²SCAN": 28.4, "PBEsol": 22.9, "LDA": 7.2, "HSE06": 27.9}, {"member": "n = 2 (Zr23Hf7Ca2O62)", "note": "Its own record lists a doubt. The cell that is listed as tetragonal is so only on average. It has distorted with the cell's own period, and only 49% of the Hf and Zr that could have eight bonds keep them. An undistorted tetragonal phase would lie higher.", "r²SCAN": -21.5, "PBEsol": -24.5, "LDA": -36.1, "HSE06": -23.1}]}, {"quantity": "the polar phase's gap, in eV", "methods_and_checks": ["DFT, from structures that the learned potential PET-MAD proposed. Each semilocal functional has its own relaxations, and any other method is a single point on those of r²SCAN+rVV10. The gap counts a defect's level. The nearest checks against measurements follow. The HSE06 gap, against a film of Hf0.5Zr0.5O2: 6% too high on 1 value (mark 10%). This met our marks."], "members": [{"member": "n = 0 (Zr24Hf8O64)", "r²SCAN+rVV10": 4.49, "r²SCAN": 4.48, "PBEsol": 3.95, "LDA": 3.97, "HSE06": 5.62}, {"member": "n = 1 (Zr24Hf7CaO63)", "r²SCAN+rVV10": 3.9, "r²SCAN": 3.97, "PBEsol": 3.5, "LDA": 3.47, "HSE06": 5.04}, {"member": "n = 2 (Zr23Hf7Ca2O62)", "r²SCAN+rVV10": 3.91, "r²SCAN": 3.98, "PBEsol": 3.52, "LDA": 3.49, "HSE06": 5.05}], "agreement": {"margin": 0.03, "all methods": {"on_each_member's_sign": {"agree": 3, "disagree": 0}, "on_each_pair's_order": {"agree": 2, "disagree": 0, "too_close_to_tell": 1}}, "r²SCAN against r²SCAN+rVV10": {"on_each_member's_sign": {"agree": 3, "disagree": 0}, "on_each_pair's_order": {"agree": 2, "disagree": 0, "too_close_to_tell": 1}, "mean_difference": 0.0433, "mean_absolute_difference_as_percent_of_the_mean_size": 1.2, "mean_absolute_difference_in_changes_between_members_as_percent_of_their_mean_size": 13.6}, "PBEsol against r²SCAN+rVV10": {"on_each_member's_sign": {"agree": 3, "disagree": 0}, "on_each_pair's_order": {"agree": 2, "disagree": 0, "too_close_to_tell": 1}, "mean_difference": -0.443, "mean_absolute_difference_as_percent_of_the_mean_size": 10.8, "mean_absolute_difference_in_changes_between_members_as_percent_of_their_mean_size": 25.4}, "LDA against r²SCAN+rVV10": {"on_each_member's_sign": {"agree": 3, "disagree": 0}, "on_each_pair's_order": {"agree": 2, "disagree": 0, "too_close_to_tell": 1}, "mean_difference": -0.457, "mean_absolute_difference_as_percent_of_the_mean_size": 11.1, "mean_absolute_difference_in_changes_between_members_as_percent_of_their_mean_size": 16.9}, "HSE06 against r²SCAN+rVV10": {"on_each_member's_sign": {"agree": 3, "disagree": 0}, "on_each_pair's_order": {"agree": 2, "disagree": 0, "too_close_to_tell": 1}, "mean_difference": 1.14, "mean_absolute_difference_as_percent_of_the_mean_size": 27.7, "mean_absolute_difference_in_changes_between_members_as_percent_of_their_mean_size": 1.7}}}, {"quantity": "the barrier to uniform reversal by the tetragonal structure, in meV per formula unit", "methods_and_checks": ["DFT, from structures that the learned potential PET-MAD proposed. Each semilocal functional has its own relaxations, and any other method is a single point on those of r²SCAN+rVV10. A barrier is its top over the starting state, so it leaves out the larger climb from any lower structure on the way. Barriers have no measured values. The nearest checks against measurements follow, for r²SCAN+rVV10. The steepest slope of a uniform reversal's energy against its polarisation, on the route where it's least, against the coercive fields along c of (111) HfO2 films with Ce, Y or Zr: 7.7 times as large on 5 values (mark 50%). This missed our marks. Films switch by nuclei and moving walls."], "members": [{"member": "n = 0 (Zr24Hf8O64)", "r²SCAN+rVV10": 51.6, "r²SCAN": 50.5, "PBEsol": 49.9, "LDA": 47.3, "HSE06": 49.8}, {"member": "n = 1 (Zr24Hf7CaO63)", "r²SCAN+rVV10": 38.2, "r²SCAN": 38.1, "PBEsol": 36.9, "LDA": 33.2, "HSE06": 36.6}, {"member": "n = 2 (Zr23Hf7Ca2O62)", "note": "No value, as the reversed state relaxed to a structure nearer to the tetragonal phase."}], "agreement": {"margin": 2.0, "all methods": {"on_each_member's_sign": {"agree": 2, "disagree": 0}, "on_each_pair's_order": {"agree": 1, "disagree": 0}}, "r²SCAN against r²SCAN+rVV10": {"on_each_member's_sign": {"agree": 2, "disagree": 0}, "on_each_pair's_order": {"agree": 1, "disagree": 0}, "mean_difference": -0.6, "mean_absolute_difference_as_percent_of_the_mean_size": 1.3, "mean_absolute_difference_in_changes_between_members_as_percent_of_their_mean_size": 7.5}, "PBEsol against r²SCAN+rVV10": {"on_each_member's_sign": {"agree": 2, "disagree": 0}, "on_each_pair's_order": {"agree": 1, "disagree": 0}, "mean_difference": -1.5, "mean_absolute_difference_as_percent_of_the_mean_size": 3.3, "mean_absolute_difference_in_changes_between_members_as_percent_of_their_mean_size": 3.0}, "LDA against r²SCAN+rVV10": {"on_each_member's_sign": {"agree": 2, "disagree": 0}, "on_each_pair's_order": {"agree": 1, "disagree": 0}, "mean_difference": -4.65, "mean_absolute_difference_as_percent_of_the_mean_size": 10.4, "mean_absolute_difference_in_changes_between_members_as_percent_of_their_mean_size": 5.2}, "HSE06 against r²SCAN+rVV10": {"on_each_member's_sign": {"agree": 2, "disagree": 0}, "on_each_pair's_order": {"agree": 1, "disagree": 0}, "mean_difference": -1.7, "mean_absolute_difference_as_percent_of_the_mean_size": 3.8, "mean_absolute_difference_in_changes_between_members_as_percent_of_their_mean_size": 1.5}}}, {"quantity": "the barrier to uniform reversal across the cation planes, in meV per formula unit", "methods_and_checks": ["DFT, from structures that the learned potential PET-MAD proposed. Each semilocal functional has its own relaxations, and any other method is a single point on those of r²SCAN+rVV10. A barrier is its top over the starting state, so it leaves out the larger climb from any lower structure on the way. Barriers have no measured values. The nearest checks against measurements follow, for r²SCAN+rVV10. The steepest slope of a uniform reversal's energy against its polarisation, on the route where it's least, against the coercive fields along c of (111) HfO2 films with Ce, Y or Zr: 7.7 times as large on 5 values (mark 50%). This missed our marks. Films switch by nuclei and moving walls."], "members": [{"member": "n = 0 (Zr24Hf8O64)", "r²SCAN+rVV10": 138.6, "r²SCAN": 152.0, "PBEsol": 143.6, "LDA": 139.5, "HSE06": 172.6}, {"member": "n = 1 (Zr24Hf7CaO63)", "r²SCAN+rVV10": 138.6, "r²SCAN": 150.2, "PBEsol": 142.4, "LDA": 139.8, "HSE06": 169.9}, {"member": "n = 2 (Zr23Hf7Ca2O62)", "r²SCAN+rVV10": 133.7, "r²SCAN": 142.8, "PBEsol": 134.9, "LDA": 134.8, "HSE06": 159.4}], "agreement": {"margin": 2.0, "all methods": {"on_each_member's_sign": {"agree": 3, "disagree": 0}, "on_each_pair's_order": {"agree": 2, "disagree": 0, "too_close_to_tell": 1}}, "r²SCAN against r²SCAN+rVV10": {"on_each_member's_sign": {"agree": 3, "disagree": 0}, "on_each_pair's_order": {"agree": 2, "disagree": 0, "too_close_to_tell": 1}, "mean_difference": 11.4, "mean_absolute_difference_as_percent_of_the_mean_size": 8.3, "mean_absolute_difference_in_changes_between_members_as_percent_of_their_mean_size": 87.8}, "PBEsol against r²SCAN+rVV10": {"on_each_member's_sign": {"agree": 3, "disagree": 0}, "on_each_pair's_order": {"agree": 2, "disagree": 0, "too_close_to_tell": 1}, "mean_difference": 3.33, "mean_absolute_difference_as_percent_of_the_mean_size": 2.4, "mean_absolute_difference_in_changes_between_members_as_percent_of_their_mean_size": 77.6}, "LDA against r²SCAN+rVV10": {"on_each_member's_sign": {"agree": 3, "disagree": 0}, "on_each_pair's_order": {"agree": 2, "disagree": 0, "too_close_to_tell": 1}, "mean_difference": 1.07, "mean_absolute_difference_as_percent_of_the_mean_size": 0.8, "mean_absolute_difference_in_changes_between_members_as_percent_of_their_mean_size": 6.1}, "HSE06 against r²SCAN+rVV10": {"on_each_member's_sign": {"agree": 3, "disagree": 0}, "on_each_pair's_order": {"agree": 2, "disagree": 0, "too_close_to_tell": 1}, "mean_difference": 30.3, "mean_absolute_difference_as_percent_of_the_mean_size": 22.1, "mean_absolute_difference_in_changes_between_members_as_percent_of_their_mean_size": 169.4}}}, {"quantity": "the barrier on the lowest free path found, in meV per formula unit", "methods_and_checks": ["DFT, from structures that the learned potential PET-MAD proposed. Each semilocal functional has its own relaxations, and any other method is a single point on those of r²SCAN+rVV10. A barrier is its top over the starting state, so it leaves out the larger climb from any lower structure on the way. On a free path the rows of atoms needn't reverse in step, so its barrier depends on the cell's size. The main method is r²SCAN+rVV10. The other methods have only the saddle that is highest in the main one. Barriers have no measured values. The nearest checks against measurements follow, for r²SCAN+rVV10. The steepest slope of a uniform reversal's energy against its polarisation, on the route where it's least, against the coercive fields along c of (111) HfO2 films with Ce, Y or Zr: 7.7 times as large on 5 values (mark 50%). This missed our marks. Films switch by nuclei and moving walls."], "members": [{"member": "n = 0 (Zr24Hf8O64)", "note": "Its rows are in step at its top.", "r²SCAN+rVV10": 51.1, "r²SCAN": 50.1, "PBEsol": 49.3, "LDA": 45.7, "HSE06": 49.4}, {"member": "n = 1 (Zr24Hf7CaO63)", "r²SCAN+rVV10": 32.7, "r²SCAN": 33.9, "PBEsol": 31.8, "LDA": 25.0, "HSE06": 33.2}, {"member": "n = 2 (Zr23Hf7Ca2O62)", "note": "Not every route had a reversed state to search towards.", "r²SCAN+rVV10": 26.7, "r²SCAN": 31.6, "PBEsol": 28.0, "LDA": 27.0, "HSE06": 37.0}], "agreement": {"margin": 2.0, "all methods": {"on_each_member's_sign": {"agree": 3, "disagree": 0}, "on_each_pair's_order": {"agree": 2, "disagree": 1}}, "r²SCAN against r²SCAN+rVV10": {"on_each_member's_sign": {"agree": 3, "disagree": 0}, "on_each_pair's_order": {"agree": 3, "disagree": 0}, "mean_difference": 1.7, "mean_absolute_difference_as_percent_of_the_mean_size": 6.4, "mean_absolute_difference_in_changes_between_members_as_percent_of_their_mean_size": 24.2}, "PBEsol against r²SCAN+rVV10": {"on_each_member's_sign": {"agree": 3, "disagree": 0}, "on_each_pair's_order": {"agree": 3, "disagree": 0}, "mean_difference": -0.467, "mean_absolute_difference_as_percent_of_the_mean_size": 3.6, "mean_absolute_difference_in_changes_between_members_as_percent_of_their_mean_size": 12.7}, "LDA against r²SCAN+rVV10": {"on_each_member's_sign": {"agree": 3, "disagree": 0}, "on_each_pair's_order": {"agree": 2, "disagree": 0, "too_close_to_tell": 1}, "mean_difference": -4.27, "mean_absolute_difference_as_percent_of_the_mean_size": 12.1, "mean_absolute_difference_in_changes_between_members_as_percent_of_their_mean_size": 32.8}, "HSE06 against r²SCAN+rVV10": {"on_each_member's_sign": {"agree": 3, "disagree": 0}, "on_each_pair's_order": {"agree": 2, "disagree": 1}, "mean_difference": 3.03, "mean_absolute_difference_as_percent_of_the_mean_size": 11.3, "mean_absolute_difference_in_changes_between_members_as_percent_of_their_mean_size": 49.2}}}, {"quantity": "the polarisation that reverses by the tetragonal structure, in μC/cm²", "methods_and_checks": ["DFT, from structures that the learned potential PET-MAD proposed. Each semilocal functional has its own relaxations, and any other method is a single point on those of r²SCAN+rVV10. The nearest checks against measurements follow, for r²SCAN+rVV10. The polarisation by the tetragonal route, against spontaneous ones inferred from Y-doped HfO2 films: 12% off on 3 values (mark 20%). This met our marks. That polarisation, against √3 times the remanent one of (111) HfO2 films with Ce, Y or Zr: 2.1 times as large on 5 values (mark 20%); the changes are 46% off; 2 of 2 go the right way. This missed our marks. A remanent value counts only the part of a film that is polar and switches."], "members": [{"member": "n = 0 (Zr24Hf8O64)", "r²SCAN+rVV10": 53.7, "r²SCAN": 51.8, "PBEsol": 54.4, "LDA": 56.5}, {"member": "n = 1 (Zr24Hf7CaO63)", "r²SCAN+rVV10": 48.6, "r²SCAN": 47.0, "PBEsol": 49.4, "LDA": 51.1}, {"member": "n = 2 (Zr23Hf7Ca2O62)", "note": "No value, as the reversed state relaxed to a structure nearer to the tetragonal phase."}], "agreement": {"margin": 0.3, "all methods": {"on_each_member's_sign": {"agree": 2, "disagree": 0}, "on_each_pair's_order": {"agree": 1, "disagree": 0}}, "r²SCAN against r²SCAN+rVV10": {"on_each_member's_sign": {"agree": 2, "disagree": 0}, "on_each_pair's_order": {"agree": 1, "disagree": 0}, "mean_difference": -1.75, "mean_absolute_difference_as_percent_of_the_mean_size": 3.4, "mean_absolute_difference_in_changes_between_members_as_percent_of_their_mean_size": 5.9}, "PBEsol against r²SCAN+rVV10": {"on_each_member's_sign": {"agree": 2, "disagree": 0}, "on_each_pair's_order": {"agree": 1, "disagree": 0}, "mean_difference": 0.75, "mean_absolute_difference_as_percent_of_the_mean_size": 1.5, "mean_absolute_difference_in_changes_between_members_as_percent_of_their_mean_size": 2.0}, "LDA against r²SCAN+rVV10": {"on_each_member's_sign": {"agree": 2, "disagree": 0}, "on_each_pair's_order": {"agree": 1, "disagree": 0}, "mean_difference": 2.65, "mean_absolute_difference_as_percent_of_the_mean_size": 5.2, "mean_absolute_difference_in_changes_between_members_as_percent_of_their_mean_size": 5.9}}}, {"quantity": "the polarisation that reverses across the cation planes, in μC/cm²", "methods_and_checks": ["DFT, from structures that the learned potential PET-MAD proposed. Each semilocal functional has its own relaxations, and any other method is a single point on those of r²SCAN+rVV10. The nearest checks against measurements follow, for r²SCAN+rVV10. The polarisation by the tetragonal route, against spontaneous ones inferred from Y-doped HfO2 films: 12% off on 3 values (mark 20%). This met our marks. That polarisation, against √3 times the remanent one of (111) HfO2 films with Ce, Y or Zr: 2.1 times as large on 5 values (mark 20%); the changes are 46% off; 2 of 2 go the right way. This missed our marks. A remanent value counts only the part of a film that is polar and switches."], "members": [{"member": "n = 0 (Zr24Hf8O64)", "r²SCAN+rVV10": 66.9, "r²SCAN": 68.2, "PBEsol": 66.6, "LDA": 66.4}, {"member": "n = 1 (Zr24Hf7CaO63)", "r²SCAN+rVV10": 65.7, "r²SCAN": 66.7, "PBEsol": 65.4, "LDA": 65.5}, {"member": "n = 2 (Zr23Hf7Ca2O62)", "r²SCAN+rVV10": 63.9, "r²SCAN": 64.7, "PBEsol": 63.7, "LDA": 64.0}], "agreement": {"margin": 0.3, "all methods": {"on_each_member's_sign": {"agree": 3, "disagree": 0}, "on_each_pair's_order": {"agree": 3, "disagree": 0}}, "r²SCAN against r²SCAN+rVV10": {"on_each_member's_sign": {"agree": 3, "disagree": 0}, "on_each_pair's_order": {"agree": 3, "disagree": 0}, "mean_difference": 1.03, "mean_absolute_difference_as_percent_of_the_mean_size": 1.6, "mean_absolute_difference_in_changes_between_members_as_percent_of_their_mean_size": 16.7}, "PBEsol against r²SCAN+rVV10": {"on_each_member's_sign": {"agree": 3, "disagree": 0}, "on_each_pair's_order": {"agree": 3, "disagree": 0}, "mean_difference": -0.267, "mean_absolute_difference_as_percent_of_the_mean_size": 0.4, "mean_absolute_difference_in_changes_between_members_as_percent_of_their_mean_size": 3.3}, "LDA against r²SCAN+rVV10": {"on_each_member's_sign": {"agree": 3, "disagree": 0}, "on_each_pair's_order": {"agree": 3, "disagree": 0}, "mean_difference": -0.2, "mean_absolute_difference_as_percent_of_the_mean_size": 0.4, "mean_absolute_difference_in_changes_between_members_as_percent_of_their_mean_size": 20.0}}}]}